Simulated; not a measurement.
{"formula": "CrAu6Ga", "space_group": "Fmmm", "property": "magnetic moments under pressure", "method": {"name": "r²SCAN, from cells of slightly less and more volume with the shape and atoms relaxed, at 0 K", "program": "dft", "known_error": "In our tests of r²SCAN on three strongly magnetic metals, the net moment's fall with pressure was within 12% of the measured one in two of them, but three times too small in YFe₂, and in 29 crystals whose d ln m/d ln V was 1 or more, another meta-GGA found no magnetic order in half, and typically differed by a factor of two in the rest."}, "notes": ["The values leave out spin–orbit coupling.", "The remaining notes are on the crystal's structure and ground state.", "r²SCAN puts the magnetic metals Cr, Fe and Co too low in energy beside many of their compounds, so one that has been made can seem unstable, most of all where that element is among its competing phases.", "r²SCAN can give a metal moments that are too large, or that the real one lacks, and can choose the wrong order."], "caution": "Some of these results are doubtful; see the notes after them.", "structure": {"cell": {"a": 6.05, "b": 7.238, "c": 12.431}, "sites": [["Cr", "4a", 0, 0, 0], ["Au", "8i", 0, 0, 0.2467], ["Au", "16j", 0.25, 0.25, 0.1177], ["Ga", "4b", 0, 0, 0.5]], "relaxed_in": "r²SCAN", "starting_structure": "a calculated one from the Alexandria database"}, "values": {"log_moment_slope_with_log_volume": null, "hydrostatic_bulk_modulus_GPa": null}, "ground_state": {"method": "r²SCAN", "program": "dft", "energy_above_hull_meV_per_atom": 49, "magnetic_order": "antiferromagnetic"}, "notes_on_the_results": {"notes": ["Under pressure the cell's shape doesn't follow smoothly, so the numbers that follow may be far off, and don't count as results. With 2% less and more volume (steps of 0.02 in ln V), and the shape and atoms relaxed, in the same magnetic order, the pressure changes by +2.85 and −2.53 GPa, which is a bulk modulus of 135 GPa. Each 1% of volume changes a by 0.12%, b by 0.62% and c by 0.26%. The integral of the spin density's size, which is 0.55 μB per atom, changes by −0.88% when squeezed and by +0.83% when stretched, so d ln m/d ln V is 0.43.", "Its elastic constants didn't settle whether the structure is mechanically stable, and these results are for it with its symmetry kept.", "The remaining notes are on the crystal's structure and ground state.", "In its magnetic order, a distortion shifts atoms by up to 0.02 Å, which is averaged out in the structure that is given."]}, "run_times": {"this_property": ["r²SCAN relaxation in a fixed cell, 8 runs (32 atoms, 180 k-points, spin-polarised): from 82 s (2 steps) to 8.2 min (3 steps) on 16 vCPUs, summing to 29 min."]}}